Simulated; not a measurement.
{"material": "amorphous SiO₂/largely crystalline HfO₂ with an oxide layer of 50% Nb and 50% Tb", "family": "dipole layers between amorphous silica and largely crystalline hafnia", "design": {"dopant": "Nb", "codopant": "Tb", "share": 50}, "added_cations_1e14_per_cm2": {"Nb": 3.63, "Tb": 3.63}, "method": "Learned potentials made this structure. NEP89 quenched the two films, and PET-MAD relaxed them, and then, with every mass set to 25 u, melted the middle of the stack at 5000 K, held it at 3200 K for 4.5 ps, cooled it to 1400 K in 9 ps and then to 100 K, and relaxed it. r²SCAN in our DFT code at 500 eV (PAW, Γ point, dipole correction) then relaxed it for up to 12 steps, towards 0.12 eV/Å. Atoms tagged 0 stayed where the potentials put them, and those tagged 2 moved as one body. The undoped stacks' and crystalline oxides' values were calculated beforehand in our DFT code, with the same PAW files. A threshold shift is the vacuum step of a blank, which is the same stack with a layer of HfO₂, less this stack's. The learned potential is poor for open 4f shells, so it melted Y in place of Tb, and only the DFT relaxation tells the two apart. There Tb is trivalent, with its 4f electrons held in the core, so their levels are left out of the gap.", "check_against_measurements": "This method missed its check: for six elements, differences between mean shifts were 0.32 V off, where 0.25 was allowed and predicting no change gives 0.44. That supports a large change's direction, and not its size. The other quantities are unchecked. No measured shift was compared for Nb. No measured shift was compared for Tb.", "limits": "There is no silicon channel, gate metal or fixed charge, and the layer was put at the interface by hand. The potentials have no explicit long-range electrostatics. PET-MAD's energies favour large dipoles more than r²SCAN's do, so it probably exaggerates differences between layers. The slab's free faces can set its gap. The melt's height is fixed by an assumed volume for each oxide, which the added thickness mostly repeats.", "note": "This is one small glass. Its step scatters from glass to glass by 0.6 to 1.2 V, depending on the layer, so only the mean of many is a prediction. A state's shares are as our DFT code divides it among the atoms, and another division would give other shares.", "caution": "Some of these results are doubtful; see the notes after them.", "zero_of_the_shifts": "The blank only adds HfO₂ to HfO₂, which should shift nothing, yet its vacuum step lies 0.26 ± 0.05 V from that of the stack with no layer, for an unknown cause. So the zero of these shifts is unsure by about that much, and those from the blank were mostly more negative than the measured ones. This layer's mean shift is negative from the blank and positive from the stack with no layer, so the calculation doesn't show which way it moves a threshold.", "threshold_shift_of_all_cells_V": {"mean": -0.138, "standard_error": 0.072, "cells": 128, "mean_from_the_stack_with_no_layer": 0.127}, "r2SCAN": {"vacuum_step_hafnia_less_silica_eV": -1.571, "slab_gap_eV": 3.122, "highest_filled_state_shares": {"Si": 0.04, "O": 0.95, "Hf": 0.0, "Tb": 0.01, "Nb": 0.0}, "lowest_empty_state_shares": {"Si": 0.01, "O": 0.32, "Hf": 0.05, "Tb": 0.01, "Nb": 0.61}, "threshold_shift_V": 0.153, "largest_force_left_eV_per_angstrom": 0.087, "dopants": {"Nb": {"effective_coordination_number": 4.6, "oxygen_bond_angstrom": 1.921, "share_of_its_oxygens_on_Si": 0.18, "share_of_its_oxygens_on_Hf": 0.59}, "Tb": {"effective_coordination_number": 4.94, "oxygen_bond_angstrom": 2.26, "share_of_its_oxygens_on_Si": 0.55, "share_of_its_oxygens_on_Hf": 0.45}}, "Si_O_Si_bridges": 39, "oxygens_on_one_Si": 18, "O_O_bonds": 0}, "structure_from_the_learned_potentials": {"cell_angstrom": [10.5, 10.5, 30.0], "elements": "Si O O Si Si Si Si O O Si Si O Si O O O O O O Si O O Si O O O O Si O Si O Si O O O O O O Si O O O Si O Si O Si Si O Si O Si Si O O Si O O O O O O O Si O Si O O O O O O O O O Hf Hf Hf O O O Hf O Hf O Hf O Hf Hf Hf O O O Hf O O Hf Hf O O Hf Hf O O O Hf O O Hf O O Hf O O O O O Hf Hf O O Hf O O Hf O O Hf Hf O O O O O O O O O O O Hf O O O Tb O Tb O O Nb Tb Nb O O O O O Nb O O O Nb O O Tb O O O", "tags": "000110000011010101110110011001011111011101001111100011011110010010101010121212222212222122112112112121211122111211212122112212222111211211211122111111111111111111111111", "positions_angstrom": [[0.76, 0.581, 6.164], [4.452, 4.374, 8.33], [8.65, 3.185, 7.053], [2.602, 5.532, 14.958], [9.643, 4.602, 10.873], [4.683, 7.5, 6.863], [5.706, 1.906, 6.256], [0.191, 9.733, 6.87], [2.17, 0.05, 5.511], [8.631, 1.666, 6.464], [5.911, 8.34, 10.207], [2.565, 8.019, 12.64], [9.533, 9.768, 8.013], [4.841, 1.858, 16.46], [4.379, 6.017, 6.25], [0.266, 3.633, 11.618], [1.183, 1.844, 7.089], [10.345, 1.112, 11.672], [8.205, 4.123, 11.524], [6.833, 0.427, 12.395], [5.341, 3.475, 5.991], [5.615, 9.771, 9.406], [7.796, 3.267, 12.842], [3.704, 10.429, 7.766], [3.813, 7.754, 8.219], [8.709, 6.062, 14.9], [9.91, 6.099, 11.356], [9.352, 4.511, 7.656], [2.787, 3.875, 6.353], [1.755, 1.419, 15.084], [4.206, 8.718, 5.873], [0.464, 4.691, 19.435], [9.975, 9.982, 9.578], [6.817, 4.053, 13.841], [9.167, 2.663, 13.5], [5.268, 0.032, 12.052], [7.197, 1.58, 5.713], [4.413, 7.583, 10.59], [3.242, 4.36, 9.458], [5.061, 5.971, 13.16], [8.646, 0.603, 7.706], [0.407, 0.59, 15.656], [1.56, 3.396, 7.3], [2.054, 3.38, 8.845], [3.116, 7.33, 9.581], [6.83, 2.068, 12.226], [1.846, 8.964, 11.557], [0.048, 2.391, 12.631], [1.949, 8.33, 10.06], [7.62, 7.162, 8.012], [9.89, 1.242, 5.47], [4.726, 0.668, 8.796], [3.89, 0.866, 11.646], [6.026, 10.292, 19.126], [8.622, 8.436, 8.009], [9.703, 10.237, 11.154], [6.915, 7.245, 9.49], [4.121, 1.369, 10.091], [6.337, 8.325, 11.758], [9.582, 4.357, 9.252], [0.354, 4.46, 7.021], [0.204, 9.084, 11.899], [4.675, 0.869, 5.536], [4.265, 4.461, 6.705], [7.067, 0.149, 13.968], [3.661, 10.243, 6.141], [2.538, 5.851, 9.48], [8.454, 5.859, 7.428], [1.281, 5.68, 14.094], [5.608, 1.663, 7.873], [8.112, 10.312, 11.529], [6.298, 7.531, 7.125], [4.714, 4.956, 20.762], [6.491, 1.553, 24.527], [7.191, 7.649, 16.5], [5.053, 1.552, 23.002], [6.267, 1.447, 17.931], [10.309, 5.047, 22.997], [6.166, 10.301, 22.715], [8.936, 5.046, 24.466], [3.64, 6.807, 22.522], [10.303, 1.551, 22.999], [2.101, 9.294, 16.721], [5.051, 8.553, 23.007], [3.638, 10.305, 22.519], [7.639, 10.3, 24.1], [8.898, 3.292, 22.514], [3.999, 6.848, 20.356], [7.641, 6.799, 24.1], [7.642, 3.296, 24.098], [0.103, 10.46, 18.442], [1.956, 2.484, 16.3], [3.68, 8.557, 24.479], [3.77, 3.556, 16.725], [10.051, 3.421, 18.895], [8.892, 6.802, 22.515], [4.041, 10.38, 20.265], [0.76, 10.377, 20.381], [1.239, 8.552, 24.527], [3.665, 0.462, 18.245], [2.389, 6.802, 24.104], [8.708, 3.219, 20.441], [6.174, 3.3, 22.706], [9.99, 1.573, 20.88], [8.807, 8.511, 14.041], [3.43, 3.06, 20.424], [0.925, 3.299, 22.706], [6.497, 5.048, 24.527], [2.6, 7.335, 17.088], [5.554, 6.721, 19.008], [8.793, 9.66, 16.479], [2.39, 3.299, 24.101], [5.884, 8.163, 14.416], [3.039, 0.434, 15.012], [0.918, 6.801, 22.714], [2.675, 6.811, 18.971], [0.916, 10.302, 22.713], [9.095, 6.882, 20.312], [2.386, 10.303, 24.103], [8.932, 8.552, 24.47], [3.629, 4.26, 14.701], [6.354, 8.46, 18.164], [3.682, 1.552, 24.476], [3.647, 3.298, 22.518], [6.212, 4.78, 18.844], [6.166, 6.802, 22.716], [1.245, 5.049, 24.527], [10.303, 8.552, 22.999], [5.058, 5.049, 23.003], [10.221, 4.438, 16.395], [4.529, 3.291, 18.686], [2.366, 9.279, 20.161], [8.888, 10.302, 22.513], [4.879, 8.576, 20.873], [4.857, 1.637, 20.906], [6.492, 8.551, 24.53], [2.311, 1.365, 20.415], [8.004, 7.959, 19.187], [1.239, 1.555, 24.528], [7.065, 2.825, 19.361], [4.671, 7.782, 12.835], [10.24, 4.91, 20.91], [3.685, 5.05, 24.472], [8.932, 1.546, 24.472], [4.744, 3.803, 12.738], [1.197, 2.111, 13.731], [6.314, 5.92, 15.122], [0.226, 7.575, 16.665], [2.604, 10.38, 11.575], [3.991, 10.291, 16.604], [9.945, 2.381, 16.922], [9.305, 5.945, 16.666], [1.981, 4.253, 19.592], [3.864, 4.129, 10.876], [5.363, 4.84, 16.859], [7.962, 1.744, 17.093], [2.376, 5.274, 16.618], [7.462, 9.123, 15.052], [3.7, 1.99, 12.706], [10.327, 6.055, 18.768], [4.335, 8.421, 17.338], [0.1, 9.537, 16.84], [5.979, 10.106, 16.595], [7.815, 5.23, 17.513], [10.241, 6.918, 13.249], [3.395, 6.962, 15.16], [7.786, 5.154, 20.22], [10.249, 8.548, 20.862]]}, "structure_after_r2SCAN": {"cell_angstrom": [10.5, 10.5, 30.0], "elements": "Si O O Si Si Si Si O O Si Si O Si O O O O O O Si O O Si O O O O Si O Si O Si O O O O O O Si O O O Si O Si O Si Si O Si O Si Si O O Si O O O O O O O Si O Si O O O O O O O O O Hf Hf Hf O O O Hf O Hf O Hf O Hf Hf Hf O O O Hf O O Hf Hf O O Hf Hf O O O Hf O O Hf O O Hf O O O O O Hf Hf O O Hf O O Hf O O Hf Hf O O O O O O O O O O O Hf O O O Tb O Tb O O Nb Tb Nb O O O O O Nb O O O Nb O O Tb O O O", "tags": "000110000011010101110110011001011111011101001111100011011110010010101010121212222212222122112112112121211122111211212122112212222111211211211122111111111111111111111111", "positions_angstrom": [[0.76, 0.581, 6.164], [4.452, 4.374, 8.33], [8.65, 3.185, 7.053], [2.736, 5.494, 14.754], [9.785, 4.732, 10.824], [4.683, 7.5, 6.863], [5.706, 1.906, 6.256], [0.191, 9.733, 6.87], [2.17, 0.05, 5.511], [8.631, 1.666, 6.464], [5.883, 8.351, 10.214], [2.44, 7.958, 12.598], [9.533, 9.768, 8.013], [5.023, 1.859, 16.186], [4.379, 6.017, 6.25], [0.428, 3.773, 11.534], [1.183, 1.844, 7.089], [10.479, 1.262, 11.459], [8.391, 4.332, 11.601], [7.002, 0.596, 12.312], [5.341, 3.475, 5.991], [5.582, 9.77, 9.395], [8.02, 3.37, 12.842], [3.704, 10.429, 7.766], [3.813, 7.754, 8.219], [8.989, 6.117, 14.708], [10.106, 6.247, 11.189], [9.352, 4.511, 7.656], [2.787, 3.875, 6.353], [1.994, 1.408, 14.824], [4.206, 8.718, 5.873], [0.652, 4.703, 19.171], [10.058, 9.989, 9.529], [7.054, 4.062, 13.9], [9.386, 2.694, 13.422], [5.484, 0.225, 11.911], [7.197, 1.58, 5.713], [4.389, 7.56, 10.598], [3.228, 4.383, 9.443], [5.333, 5.993, 13.072], [8.646, 0.603, 7.706], [0.644, 0.556, 15.352], [1.56, 3.396, 7.3], [2.054, 3.38, 8.845], [3.106, 7.34, 9.571], [7.039, 2.236, 12.129], [1.918, 9.028, 11.519], [0.232, 2.485, 12.479], [1.99, 8.416, 10.017], [7.62, 7.162, 8.012], [9.89, 1.242, 5.47], [4.726, 0.668, 8.796], [4.037, 0.927, 11.622], [6.203, 10.322, 18.971], [8.622, 8.436, 8.009], [9.814, 10.355, 11.074], [6.899, 7.264, 9.492], [4.107, 1.417, 10.054], [6.272, 8.394, 11.765], [9.582, 4.357, 9.252], [0.354, 4.46, 7.021], [0.304, 9.256, 11.874], [4.675, 0.869, 5.536], [4.265, 4.461, 6.705], [7.225, 0.316, 13.883], [3.661, 10.243, 6.141], [2.503, 5.87, 9.46], [8.454, 5.859, 7.428], [1.398, 5.603, 13.933], [5.608, 1.663, 7.873], [8.237, 10.428, 11.452], [6.298, 7.531, 7.125], [4.882, 4.974, 20.506], [6.649, 1.589, 24.265], [7.377, 7.745, 16.307], [5.211, 1.588, 22.74], [6.383, 1.485, 17.764], [10.466, 5.083, 22.735], [6.323, 10.337, 22.453], [9.094, 5.082, 24.204], [3.797, 6.843, 22.26], [10.461, 1.588, 22.737], [2.326, 9.341, 16.507], [5.208, 8.589, 22.745], [3.795, 10.341, 22.257], [7.796, 10.336, 23.838], [9.055, 3.328, 22.252], [4.172, 6.863, 20.093], [7.799, 6.836, 23.838], [7.799, 3.333, 23.836], [0.297, 10.571, 18.143], [2.2, 2.434, 16.069], [3.837, 8.593, 24.217], [3.969, 3.553, 16.485], [10.237, 3.435, 18.644], [9.049, 6.838, 22.253], [4.202, 10.406, 20.03], [0.919, 10.428, 20.097], [1.397, 8.588, 24.265], [3.897, 0.513, 18.009], [2.546, 6.838, 23.842], [8.892, 3.251, 20.186], [6.332, 3.336, 22.444], [10.156, 1.609, 20.622], [8.757, 8.48, 13.746], [3.612, 3.085, 20.172], [1.082, 3.336, 22.444], [6.654, 5.084, 24.265], [2.802, 7.37, 16.839], [5.739, 6.751, 18.779], [9.055, 9.69, 16.154], [2.548, 3.336, 23.839], [5.862, 8.328, 14.356], [3.254, 0.386, 14.738], [1.075, 6.838, 22.452], [2.849, 6.848, 18.714], [1.073, 10.339, 22.451], [9.299, 6.918, 20.055], [2.544, 10.339, 23.841], [9.089, 8.588, 24.208], [3.792, 4.26, 14.49], [6.53, 8.514, 17.979], [3.839, 1.588, 24.214], [3.804, 3.334, 22.256], [6.411, 4.813, 18.603], [6.324, 6.839, 22.454], [1.402, 5.085, 24.265], [10.46, 8.588, 22.737], [5.215, 5.085, 22.741], [10.413, 4.347, 16.156], [4.732, 3.26, 18.432], [2.521, 9.33, 19.855], [9.045, 10.338, 22.251], [5.028, 8.595, 20.618], [5.027, 1.673, 20.651], [6.649, 8.587, 24.268], [2.473, 1.41, 20.168], [8.201, 8.0, 18.959], [1.396, 1.591, 24.266], [7.223, 2.884, 19.163], [4.65, 7.727, 12.867], [10.434, 4.942, 20.645], [3.843, 5.087, 24.21], [9.089, 1.583, 24.21], [5.003, 3.831, 12.589], [1.412, 2.141, 13.511], [6.593, 5.967, 15.014], [0.491, 7.584, 16.382], [2.831, 10.338, 11.656], [4.202, 10.325, 16.362], [10.103, 2.274, 16.692], [9.583, 5.897, 16.441], [2.173, 4.282, 19.331], [3.866, 4.188, 10.861], [5.544, 4.86, 16.655], [8.09, 1.762, 16.947], [2.575, 5.288, 16.414], [7.552, 9.188, 14.85], [3.869, 2.052, 12.686], [10.528, 6.07, 18.495], [4.538, 8.439, 17.081], [0.329, 9.547, 16.574], [6.201, 10.156, 16.468], [8.004, 5.297, 17.24], [10.507, 7.048, 13.097], [3.519, 6.956, 14.863], [7.991, 5.206, 19.953], [10.435, 8.589, 20.598]]}, "notes_on_the_results": {"known_limit": "Where our DFT code holds a lanthanide's 4f shell in the core, it uses pslibrary's PAW files with an added f projector. That projector was set by agreement with VASP, so a repeat in VASP isn't wholly independent. "}, "run_times": ["melt and quench of 2 cells with the learned potential PET-MAD, 64 runs (168 atoms): 2,110 to 5,756 s each on 4 vCPUs (AMD EPYC, Intel Xeon).", "r²SCAN relaxation in our DFT code, 128 runs (168 atoms): 141 to 1,227 s each on 16 vCPUs (AMD EPYC, Intel Xeon).", "HSE06 single point in our DFT code, 4 runs (168 atoms): 643 to 1,823 s each on 16 vCPUs (AMD EPYC, Intel Xeon)."]}